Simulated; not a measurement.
{"formula": "NaHoS2", "space_group": "R-3m", "property": "effective masses", "method": {"name": "r²SCAN without spin–orbit coupling or phonons, as the bare bands' conductivity masses, averaged over each edge's carriers at 300 K", "program": "Our DFT code and BoltzTraP2 26.3.1", "known_error": "We have no test with 4f electrons in the core, and in our tests against HSE06 with spin–orbit coupling, r²SCAN's mean masses were 8% off for the electrons of 12 semiconductors and 13% off for the holes of nine, which were mostly too light."}, "notes": ["A carrier's mass is the harmonic mean over directions.", "The distance to the next band is the least at one k-point, among the states within 0.1 eV of the edge.", "Real 4f levels, which are left out, can lie within the gap, and then take the place of a band edge.", "Spin–orbit coupling splits a degenerate valence top, and can make the holes' density-of-states mass lighter.", "Coordinates of k are in the reciprocal axes of the conventional cell.", "The remaining notes are on the crystal's structure and ground state.", "Ho is calculated as trivalent, with its 4f electrons held in the core, so their moment and levels are left out. Its PAW file is pslibrary's, regenerated with an added f projector that was set by agreement with VASP.", "The gap in r²SCAN is usually too narrow, but the 4f levels that are left out, above all Pr's and Tb's, can really lie inside a wide gap, and make the real one narrower still."], "caution": "The crystal's structure or ground state is in some doubt; see the notes after the results.", "values": {"electron_mass_mₑ": 0.54, "electron_masses_by_direction_mₑ": {"in the ab plane": 0.48, "along c": 0.72}, "electron_density_of_states_mass_mₑ": 1.4, "effective_density_of_conduction_states_at_300_K_per_cm3": 4.1e+19, "conduction_bottom_at": "zone-boundary point k = (0, 0.5, 1)", "distance_to_the_next_conduction_band_eV": 2.78, "hole_mass_mₑ": 0.98, "hole_masses_by_direction_mₑ": {"in the ab plane": 0.74, "along c": 3.0}, "hole_density_of_states_mass_mₑ": 1.9, "effective_density_of_valence_states_at_300_K_per_cm3": 6.8e+19, "valence_top_at": "Γ", "distance_to_the_next_valence_band_eV": 0.0}, "structure": {"cell": {"a": 3.949, "c": 19.832}, "sites": [["Na", "3a", 0, 0, 0], ["Ho", "3b", 0, 0, 0.5], ["S", "6c", 0, 0, 0.2424]], "relaxed_in": "r²SCAN", "starting_structure": "a measured one from the Crystallography Open Database"}, "ground_state": {"method": "r²SCAN", "program": "our DFT code", "energy_above_hull_meV_per_atom": 0, "magnetic_order_without_4f_moments": "none"}, "notes_on_the_results": {"notes": ["Two bands meet at the valence top.", "The remaining notes are on the crystal's structure and ground state.", "Learned potentials relaxed some other structures of this formula and put them higher, and DFT didn't calculate them, so one may still be lower."]}, "run_times": {"this_property": ["Our DFT code, r²SCAN single point with band energies, 5 runs (4 atoms, 108 k-points): from 5 s (bands at 88 k-points) to 11 s (bands at 320 k-points) on 4 vCPUs (AMD EPYC), summing to 37 s.", "BoltzTraP2, band interpolation and Boltzmann transport (4 atoms, 4 bands, 594 irreducible k-points): 10 s on 4 vCPUs (Intel Xeon).", "Together these used 3.1 vCPU-minutes."]}}